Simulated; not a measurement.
{"formula": "PbY2I2", "space_group": "P-3m1", "property": "electric field gradients and quadrupole couplings", "method": {"name": "r²SCAN+rVV10", "program": "dft", "known_error": "In our tests on 74 crystals, 83 quadrupole couplings of various elements lay typically 10% from the measured ones, and within 25% four times in five, though small ones can be far off."}, "notes": ["The gradients are for atoms at rest. Vzz is the tensor's principal value of largest size. A coupling is the size of eQVzz/h, for the isotope's tabulated quadrupole moment Q (Stone, IAEA, INDC(NDS)-0833, 2021).", "Spin–orbit coupling is left out, which can move the gradients at and beside Pb and I. In our tests it moved some heavy elements' by next to nothing, and Bi's in Bi₂Se₃ by over half.", "We haven't compared a gradient at Pb with measurement, so the known error doesn't cover it.", "The remaining notes are on the crystal's structure and ground state.", "Without spin–orbit coupling, the gap in r²SCAN+rVV10 of a compound of Pb, Bi or Po can be far wider than the real one, as it is in PbTe and Bi₂Te₃.", "With spin–orbit coupling a gap in r²SCAN+rVV10 is usually too narrow, so it needn't be nearer the real one than the gap without."], "structure": {"cell": {"a": 4.39, "c": 10.664}, "sites": [["Pb", "1a", 0, 0, 0], ["Y", "2d", "1/3", "2/3", 0.1589], ["I", "2d", "1/3", "2/3", 0.6613]], "relaxed_in": "r²SCAN+rVV10", "starting_structure": "a calculated one from the Alexandria database"}, "values": {"sites": {"Pb": {"Vzz_1e21_V_per_m2": 0.93, "asymmetry": 0.0}, "Y": {"Vzz_1e21_V_per_m2": 0.48, "asymmetry": 0.0}, "I": {"Vzz_1e21_V_per_m2": -3.0, "asymmetry": 0.0, "Vzz_axis": "along c", "isotope": "127I", "quadrupole_coupling_size_MHz": 49.9, "highest_NQR_line_MHz": 15.0}}}, "ground_state": {"method": "r²SCAN+rVV10", "program": "dft", "energy_above_hull_meV_per_atom": 0, "magnetic_order": "none"}, "notes_on_the_results": {"notes": ["By Löwdin's projections, I's p orbital along the axis of Vzz holds 1.78 electrons, and the two across it 1.77 each on average. These counts move charge from anions to cations, so they compare only between sites with like neighbours, and to about 0.03 electron. In our tests an imbalance of under 0.2 electron followed the gradient poorly.", "The remaining notes are on the crystal's structure and ground state.", "Spin–orbit coupling takes the ground state's density of states at the Fermi level from 0.00 to 0.09 per eV per atom."]}, "run_times": {"this_property": ["r²SCAN+rVV10 single point with electric field gradients (5 atoms, 243 k-points): 10 s on 4 vCPUs (Intel Xeon).", "r²SCAN+rVV10 single point (5 atoms, 243 k-points): 10 s on 4 vCPUs (Intel Xeon).", "Together these used 80 vCPU-seconds."]}}